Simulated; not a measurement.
{"formula": "Sn6SeS5", "space_group": "C2/m", "property": "plasma frequency and Fermi velocity", "method": {"name": "r²SCAN+rVV10", "program": "The DFT code and BoltzTraP2 26.3.1", "known_error": "In our tests on 28 metals, its plasma frequencies missed the measured ones by 13% in the median and were mostly too high, most of all in the magnets Fe and FeSn, at 1.7 and 2.6 times the measured."}, "notes": ["The remaining notes are on the crystal's structure and ground state.", "The ground state's two gaps alone don't show whether spin–orbit coupling has inverted the bands."], "caution": "Some of these results are doubtful; see the notes after them.", "values": {"plasma_frequency_eV": null, "rms_fermi_velocity_1e5_m_per_s": null, "resistivity_times_mean_free_path_1e-16_ohm_m2": null}, "structure": {"cell": {"a": 7.109, "b": 12.351, "c": 7.121, "beta": 109.59}, "sites": [["Sn", "4i", 0.2536, 0, 0.7425], ["Sn", "8j", 0.2457, 0.3301, 0.7487], ["Se", "2a", 0, 0, 0], ["S", "2d", 0, 0.5, 0.5], ["S", "4g", 0, 0.3302, 0], ["S", "4h", 0, 0.1619, 0.5]], "relaxed_in": "r²SCAN+rVV10", "starting_structure": "a calculated one from the Alexandria database"}, "ground_state": {"method": "r²SCAN+rVV10", "program": "dft", "energy_above_hull_meV_per_atom": 86, "magnetic_order": "none"}, "notes_on_the_results": {"notes": ["The sums over the Fermi surface are at 300 K, without spin–orbit coupling. The plasma frequency is Drude's, unscreened. All electrons are taken to have one mean free path λ, which isn't calculated. Correlations that make electrons heavier are left out. The figures below failed a check, so they are only a guide, and aren't given as values.", "The plasma frequency is 0.50 eV at 6° from a, 0.49 along b and 0.48 at 6° from the normal to the ab plane, with a root mean square of 0.49. The root-mean-square velocity is 4.83 × 10⁵ m/s. On their own k-mesh, these sums have 0.010 states per eV and atom at the Fermi level.", "The resistivity times λ is 1100 × 10⁻¹⁶ Ω m² in all directions. A product of over 999 isn't given as a value, since it is only rough, and the k-mesh's noise can make it far too low.", "With under 0.02 states per eV and atom at the Fermi level the sums are unsure, since the k-meshes may miss or misjudge such small pockets of carriers. The valence and conduction bands overlap by next to nothing, if at all, so the number of carriers depends strongly on the temperature.", "These figures aren't settled: between the two densest k-meshes that were used, the lowest, the middle and the highest plasma frequency differ by 0.06, 0.04 and 0.06 eV, and their root mean square by 11%.", "These figures fail our check of the slopes at some points, where the interpolated ones are about 17% too shallow.", "The remaining notes are on the crystal's structure and ground state.", "The ground state's bands, in r²SCAN+rVV10, touch or overlap only slightly, and that functional can close a real gap."]}, "run_times": {"this_property": ["r²SCAN+rVV10 single point with band energies, 19 runs (12 atoms, 100 k-points): from 10 s (bands at 88 k-points) to 82 s (bands at 1,526 k-points) on 16 vCPUs (AMD EPYC), summing to 15 min.", "BoltzTraP2, band interpolation and Boltzmann transport, 4 runs (12 atoms): from 4 s (2 bands, 88 irreducible k-points) to 14 s (3 bands, 1,567 irreducible k-points) on 4 vCPUs (AMD EPYC), summing to 29 s.", "BoltzTraP2, band interpolation and Boltzmann transport, 2 runs (12 atoms, 3 bands): 63 s (4,578 irreducible k-points) and 8.6 min (12,530 irreducible k-points) on 32 vCPUs.", "Together these used 9.0 vCPU-hours."]}}